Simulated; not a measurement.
{"material": "amorphous Si₀.₇Al₀.₃O₀.₇₄N₀.₇₄ on monolayer MoS₂", "family": "amorphous insulators on monolayer channels", "design": {"channel": "MoS2", "host": "Si", "guest": "Al", "share": 0.3, "nitrogen": 0.5}, "what": "one periodic stack of amorphous Si₀.₇Al₀.₃O₀.₇₄N₀.₇₄ and monolayer MoS₂, with two interfaces", "formula": "Al17Mo12H8N43O43S24Si39", "method": "A stack is periodic, with one perfect trigonal prismatic sheet of 12 formula units between the two faces of a film of the insulator. The film was melted and quenched alone by the learned potential PET-MAD, with every mass set to 25 u, and four hydrogens on each face, which extra anions balance (two H₂O in an oxide). Restraints kept it within 21 Å, the anions apart, and each hydrogen on an anion near its face. That potential, with D3's dispersion, laid the sheet on the film and set the stack's height. Then r²SCAN+rVV10 relaxed its atoms for up to about eight steps at Γ, and r²SCAN at one other k-point lined up the sheet and the film's middle by the potentials at their atoms. The insulator's edges are medians over 6 cells of the glass alone, which PET-MAD quenched and r²SCAN relaxed. They are from PBE0 with 1/ε∞ of exact exchange, in one snapshot of PET-MAD's zero-point and 300 K vibrations. The sheet is cut from the 2H crystal, as r²SCAN+rVV10 relaxes that. Its edges are the free sheet's in HSE06, each moved as spin–orbit coupling moves r²SCAN's. The code is our DFT code, but for the crystal, the spin–orbit shifts and the glass's ε∞, which are VASP's. VASP is version 6.6.1, in our patched build r9 for the channel, and its unpatched build for the permittivity. Stacks and cells of the glass are tested by their structures, with limits of our own, and those that fail are left out of the means. A stack fails if its film flew apart in the melt, if its film is polarised, if it holds a molecule of N₂, or if it partly crystallised. A cell of the glass fails for either of the last two reasons, and also counts as partly crystallised if neighbouring cations' bond-order vectors q₆ overlap by over 0.5 on average. One with a bond between two anions is also run in r²SCAN on 2×2×2 k-points, and fails unless it has a gap of at least 0.5 eV there. Any that fail several tests are counted under only one. The method's own check against measurements was made without these tests. A film counts as polarised if its ions' formal charges, such as −2 for O, add up to a dipole of over 15 e Å, or if its potential varies by over 1 eV with depth. That potential is r²SCAN's at the atoms, less the bulk glass's, averaged over each of six layers 3 Å deep, and without the part that the two surfaces share in the median of this design's films.", "check_against_measurements": {"summary": "This method failed its check, against 20 barriers for holes by photoemission on MoS₂ and WS₂ of one or more layers. A change of insulator was 1.31 eV off (root mean square), where 0.5 was allowed and predicting no change gives 1.28. The values were 1.0 eV off, and the worst, one each of TiO₂ and ZnO, 2.5 eV. Three changes of channel on silica were 0.95 eV off, against 0.57. Six conduction edges by internal photoemission were from 0.4 eV too low to 1.4 eV too high. These figures are from before hydrogen was tethered to the anions in the melt. The channel's gap, which the barrier for electrons subtracts, is unchecked, as are the density, the permittivity and the bonds.", "properties": {}}, "caveats": ["A stack has a gap if r²SCAN gives it over 0.3 eV at its one k-point. The others are averaged in, and the mean is unsound if they are the majority.", "By our own rule, a cell is partly crystallised if its cations' strongest Bragg peak is over half a perfect crystal's. Glassy ones have 0.15 to 0.4 of it, and some lie between.", "The hybrid's gaps of these glasses can miss those of real films by about 2 eV either way. Silica's is 9.9 eV against a measured 8.9 (Afanas'ev and Stesmans, 2000).", "The quick quench leaves defects in some films, such as molecules of water, or silicon with under four anions."], "caution": "Some of these results are doubtful; see the notes after them.", "against_photoemission": "This very pair wasn't compared. In the check's SiO₂ on monolayer MoS₂, the insulator's conduction edge over the channel's valence edge is 1.41 eV above one group's measured value. In the check's SiO₂ on multilayer MoS₂, the insulator's conduction edge over the channel's valence edge is 0.97 eV above one group's measured value. Nitrogen moves the valence edge, and this design may miss by another amount.", "this_stack": {"electron_barrier_ev": 2.93, "hole_barrier_ev": 0.943, "r2scan_gap_at_one_k_point_ev": 0.03}, "mean_of_all_stacks": {"electron_barrier_ev": 2.724, "hole_barrier_ev": 1.15, "percent_with_a_gap": 83.333}, "stacks_in_the_mean": "6 of 16", "partly_crystallised": false, "strongest_bragg_peak_of_the_cations": 0.328, "closest_pair_across_without_hydrogen": {"atoms": "S–Al", "angstrom": 2.49}, "hydrogens_on_no_anion": 0, "oxygens_with_two_or_more_hydrogens": 0, "silicons_with_under_four_anions": 2, "quench_ps": 14.1, "structure_from_learned_potential": {"lattice_angstrom": [[11.0, 0.0, 0.0], [-5.5, 9.526, 0.0], [0.0, 0.0, 25.435]], "sites_fractional": [["Mo", 0.173, 0.681, 0.0657], ["S", 0.8397, 0.3472, 0.0051], ["S", 0.8391, 0.3483, 0.1278], ["Mo", 0.3388, 0.0148, 0.0664], ["S", 0.0055, 0.6809, 0.0048], ["S", 0.0034, 0.6773, 0.1255], ["Mo", 0.1716, 0.1817, 0.0665], ["S", 0.8386, 0.8478, 0.0052], ["S", 0.8387, 0.8479, 0.1274], ["Mo", 0.3394, 0.5154, 0.0667], ["S", 0.0062, 0.182, 0.0055], ["S", 0.0052, 0.181, 0.1277], ["Mo", 0.5055, 0.8479, 0.0662], ["S", 0.173, 0.514, 0.0053], ["S", 0.1727, 0.5155, 0.1274], ["Mo", 0.5069, 0.3508, 0.0675], ["S", 0.1716, 0.0149, 0.0056], ["S", 0.1725, 0.0162, 0.127], ["Mo", 0.6721, 0.6812, 0.0663], ["S", 0.3395, 0.3488, 0.006], ["S", 0.3383, 0.3488, 0.1282], ["Mo", 0.8394, 0.0147, 0.0663], ["S", 0.5052, 0.6814, 0.0052], ["S", 0.5063, 0.6823, 0.1276], ["Mo", 0.6745, 0.1822, 0.0667], ["S", 0.3396, 0.849, 0.0051], ["S", 0.3389, 0.8479, 0.1272], ["Mo", 0.837, 0.5128, 0.0659], ["S", 0.5083, 0.1858, 0.0071], ["S", 0.507, 0.1822, 0.128], ["Mo", 0.0048, 0.8477, 0.0661], ["S", 0.6714, 0.5147, 0.005], ["S", 0.6733, 0.5166, 0.1279], ["Mo", 0.0059, 0.3477, 0.0666], ["S", 0.6722, 0.015, 0.0053], ["S", 0.6725, 0.0145, 0.1275], ["O", 0.5464, 0.7946, 0.6187], ["Si", 0.9431, 0.3355, 0.4273], ["O", 0.1952, 0.8983, 0.3309], ["N", 0.7901, 0.5506, 0.2425], ["Si", 0.0459, 0.413, 0.3144], ["O", 0.4296, 0.1853, 0.3383], ["O", 0.211, 0.5119, 0.3165], ["O", 0.7931, 0.2366, 0.6714], ["Si", 0.4839, 0.2389, 0.6319], ["O", 0.2046, 0.1038, 0.725], ["N", 0.1678, 0.8358, 0.512], ["N", 0.2517, 0.9071, 0.7273], ["N", 0.4648, 0.9651, 0.3465], ["Si", 0.12, 0.3013, 0.5147], ["N", 0.6656, 0.2215, 0.7661], ["N", 0.842, 0.7103, 0.5113], ["Si", 0.2168, 0.9862, 0.4789], ["Si", 0.6651, 0.5998, 0.5221], ["O", 0.5386, 0.7932, 0.859], ["Si", 0.0007, 0.4876, 0.7935], ["O", 0.0005, 0.1845, 0.6972], ["Si", 0.2473, 0.7497, 0.733], ["O", 0.8094, 0.1944, 0.3982], ["Si", 0.9954, 0.6968, 0.5054], ["Si", 0.6263, 0.1664, 0.8287], ["Si", 0.7924, 0.147, 0.3283], ["N", 0.7199, 0.9733, 0.3311], ["N", 0.0024, 0.07, 0.8841], ["O", 0.6277, 0.6194, 0.5892], ["O", 0.0567, 0.3806, 0.548], ["N", 0.6843, 0.1992, 0.2968], ["O", 0.0603, 0.9662, 0.4634], ["Si", 0.2309, 0.734, 0.5404], ["N", 0.7759, 0.1494, 0.8557], ["O", 0.9524, 0.3504, 0.7557], ["Al", 0.9797, 0.6414, 0.2548], ["N", 0.3493, 0.8655, 0.5856], ["N", 0.0345, 0.6037, 0.549], ["Si", 0.6795, 0.3227, 0.4767], ["Si", 0.425, 0.1845, 0.4028], ["Si", 0.5039, 0.1058, 0.3057], ["O", 0.3303, 0.5149, 0.4211], ["N", 0.3079, 0.3894, 0.5144], ["Si", 0.909, 0.6257, 0.7541], ["Si", 0.7917, 0.8244, 0.7505], ["O", 0.0314, 0.1412, 0.5367], ["Al", 0.9213, 0.1022, 0.8264], ["O", 0.5905, 0.4273, 0.7816], ["Al", 0.7595, 0.3871, 0.2804], ["O", 0.6709, 0.5797, 0.8691], ["Al", 0.6321, 0.0905, 0.4407], ["N", 0.2774, 0.7984, 0.871], ["Al", 0.5677, 0.6531, 0.8427], ["Si", 0.6942, 0.4649, 0.838], ["N", 0.3521, 0.2721, 0.4355], ["N", 0.4783, 0.0068, 0.8336], ["N", 0.1172, 0.2219, 0.8056], ["N", 0.931, 0.7897, 0.7568], ["O", 0.7674, 0.9582, 0.5021], ["N", 0.3012, 0.6528, 0.5094], ["Si", 0.9135, 0.813, 0.4502], ["N", 0.0811, 0.3074, 0.4475], ["O", 0.6441, 0.6959, 0.7764], ["N", 0.2687, 0.4321, 0.7283], ["N", 0.1116, 0.8247, 0.2288], ["Al", 0.7071, 0.8044, 0.6265], ["O", 0.188, 0.1327, 0.265], ["Al", 0.2235, 0.9874, 0.2728], ["N", 0.9715, 0.4659, 0.2661], ["O", 0.3044, 0.2571, 0.886], ["Si", 0.4234, 0.8277, 0.8347], ["N", 0.8751, 0.4015, 0.4731], ["O", 0.2263, 0.7213, 0.3843], ["O", 0.7036, 0.4517, 0.3346], ["N", 0.5664, 0.6632, 0.4892], ["O", 0.2095, 0.282, 0.3566], ["O", 0.3655, 0.0621, 0.9161], ["Si", 0.5618, 0.8864, 0.3611], ["N", 0.4059, 0.5106, 0.8199], ["O", 0.5424, 0.5373, 0.6878], ["Al", 0.4461, 0.2363, 0.8986], ["N", 0.32, 0.0867, 0.6307], ["N", 0.2988, 0.6933, 0.6776], ["O", 0.7335, 0.7184, 0.3136], ["Si", 0.4311, 0.8299, 0.64], ["N", 0.8619, 0.5186, 0.8128], ["Al", 0.8146, 0.8774, 0.3468], ["Si", 0.9504, 0.2989, 0.6942], ["N", 0.9663, 0.237, 0.3101], ["O", 0.1099, 0.4815, 0.8336], ["Si", 0.6483, 0.355, 0.7391], ["N", 0.5618, 0.1669, 0.5962], ["O", 0.9872, 0.9809, 0.3301], ["N", 0.5893, 0.2355, 0.4225], ["Si", 0.4039, 0.2988, 0.5016], ["Si", 0.3133, 0.967, 0.8633], ["O", 0.8538, 0.9132, 0.5909], ["N", 0.9772, 0.7009, 0.4364], ["Si", 0.7714, 0.6012, 0.305], ["N", 0.5131, 0.2361, 0.6971], ["Al", 0.0301, 0.644, 0.3809], ["Si", 0.4888, 0.5109, 0.6286], ["N", 0.5968, 0.4159, 0.5063], ["N", 0.7903, 0.8289, 0.4181], ["Al", 0.1513, 0.2326, 0.7331], ["Si", 0.7211, 0.2061, 0.5671], ["O", 0.7951, 0.1144, 0.5821], ["N", 0.3386, 0.1199, 0.5225], ["N", 0.6605, 0.1701, 0.5052], ["O", 0.4781, 0.7238, 0.3463], ["N", 0.0729, 0.6351, 0.7526], ["O", 0.7866, 0.4987, 0.7144], ["N", 0.5797, 0.9049, 0.4288], ["O", 0.4695, 0.3639, 0.6064], ["N", 0.1986, 0.007, 0.8317], ["Al", 0.1204, 0.9294, 0.7671], ["Si", 0.2407, 0.3342, 0.4156], ["Si", 0.6701, 0.8357, 0.4597], ["Si", 0.9381, 0.4261, 0.5406], ["O", 0.3382, 0.5042, 0.6248], ["O", 0.7592, 0.8286, 0.6902], ["Si", 0.3001, 0.8973, 0.3737], ["O", 0.9539, 0.6657, 0.3232], ["N", 0.3164, 0.0074, 0.4235], ["N", 0.6162, 0.2983, 0.8663], ["O", 0.3604, 0.7549, 0.7772], ["O", 0.4015, 0.0567, 0.2543], ["Si", 0.1641, 0.138, 0.855], ["O", 0.9976, 0.4553, 0.3752], ["Al", 0.6293, 0.131, 0.7005], ["Al", 0.0798, 0.1542, 0.3173], ["Si", 0.2431, 0.5143, 0.6738], ["O", 0.0731, 0.4338, 0.6614], ["Si", 0.382, 0.0371, 0.5768], ["Si", 0.3809, 0.5711, 0.4901], ["O", 0.509, 0.966, 0.6792], ["Al", 0.224, 0.4244, 0.8068], ["Al", 0.4792, 0.5273, 0.753], ["O", 0.8312, 0.9662, 0.7825], ["Si", 0.3152, 0.0619, 0.6961], ["Si", 0.8666, 0.0328, 0.553], ["Al", 0.3131, 0.6169, 0.3677], ["H", 0.972, 0.4153, 0.2325], ["H", 0.2746, 0.2164, 0.256], ["H", 0.1855, 0.822, 0.2053], ["H", 0.0535, 0.8444, 0.2025], ["H", 0.1868, 0.7062, 0.8724], ["H", 0.9655, 0.994, 0.9116], ["H", 0.8342, 0.2381, 0.8776], ["H", 0.7319, 0.0724, 0.8838]]}, "structure_after_r2scan": {"lattice_angstrom": [[11.0, 0.0, 0.0], [-5.5, 9.526, 0.0], [0.0, 0.0, 25.435]], "sites_fractional": [["Mo", 0.1457, 0.7262, 0.0611], ["S", 0.8145, 0.3937, 0.9986], ["S", 0.8125, 0.3934, 0.1219], ["Mo", 0.3127, 0.0599, 0.0608], ["S", 0.9793, 0.7261, 0.9985], ["S", 0.9749, 0.7247, 0.12], ["Mo", 0.1467, 0.2272, 0.0609], ["S", 0.812, 0.8937, 0.9988], ["S", 0.8142, 0.8953, 0.1216], ["Mo", 0.3128, 0.5611, 0.0617], ["S", 0.9813, 0.2282, 0.9989], ["S", 0.9792, 0.2266, 0.1221], ["Mo", 0.4802, 0.8937, 0.061], ["S", 0.1471, 0.5608, 0.9996], ["S", 0.1451, 0.5603, 0.123], ["Mo", 0.4799, 0.3979, 0.0618], ["S", 0.1484, 0.0615, 0.9992], ["S", 0.146, 0.0593, 0.122], ["Mo", 0.6466, 0.7274, 0.0609], ["S", 0.3127, 0.3961, 0.0], ["S", 0.3119, 0.394, 0.1232], ["Mo", 0.8134, 0.0612, 0.0601], ["S", 0.4788, 0.7264, 0.9996], ["S", 0.481, 0.728, 0.1227], ["Mo", 0.6481, 0.228, 0.0601], ["S", 0.3114, 0.8909, 0.0008], ["S", 0.3141, 0.894, 0.1221], ["Mo", 0.8105, 0.5587, 0.06], ["S", 0.4808, 0.2341, 0.0007], ["S", 0.4809, 0.2283, 0.1218], ["Mo", 0.9798, 0.8945, 0.0597], ["S", 0.6447, 0.5611, 0.9992], ["S", 0.6476, 0.5622, 0.1229], ["Mo", 0.9798, 0.3938, 0.0608], ["S", 0.6456, 0.0598, 0.9987], ["S", 0.6477, 0.0617, 0.1218], ["O", 0.5525, 0.7826, 0.619], ["Si", 0.952, 0.3268, 0.4281], ["O", 0.2023, 0.8856, 0.33], ["N", 0.7942, 0.5385, 0.2458], ["Si", 0.0533, 0.4026, 0.3156], ["O", 0.441, 0.1778, 0.3397], ["O", 0.2181, 0.502, 0.3184], ["O", 0.7984, 0.2278, 0.6718], ["Si", 0.4896, 0.2268, 0.6328], ["O", 0.2117, 0.0939, 0.7263], ["N", 0.1741, 0.8243, 0.5128], ["N", 0.2587, 0.8967, 0.7285], ["N", 0.4706, 0.9543, 0.3472], ["Si", 0.1262, 0.2886, 0.516], ["N", 0.6712, 0.2115, 0.7675], ["N", 0.8479, 0.6985, 0.5131], ["Si", 0.2219, 0.9747, 0.4795], ["Si", 0.6711, 0.5901, 0.5241], ["O", 0.545, 0.7815, 0.8602], ["Si", 0.0059, 0.4774, 0.7944], ["O", 0.0064, 0.1745, 0.6985], ["Si", 0.2532, 0.7388, 0.7344], ["O", 0.8163, 0.1864, 0.3995], ["Si", 0.0014, 0.6859, 0.5066], ["Si", 0.633, 0.1559, 0.83], ["Si", 0.7991, 0.1364, 0.3292], ["N", 0.726, 0.9628, 0.333], ["N", 0.0091, 0.057, 0.8859], ["O", 0.6339, 0.6079, 0.5909], ["O", 0.0636, 0.3685, 0.5495], ["N", 0.6915, 0.1887, 0.2978], ["O", 0.0649, 0.9539, 0.4646], ["Si", 0.2369, 0.7242, 0.542], ["N", 0.7835, 0.1389, 0.8567], ["O", 0.9577, 0.3401, 0.7565], ["Al", 0.9839, 0.6292, 0.2561], ["N", 0.3564, 0.8545, 0.5863], ["N", 0.0429, 0.5921, 0.5498], ["Si", 0.6867, 0.3173, 0.4786], ["Si", 0.4297, 0.1725, 0.4039], ["Si", 0.5109, 0.0955, 0.3064], ["O", 0.3364, 0.5051, 0.4231], ["N", 0.314, 0.3785, 0.5159], ["Si", 0.914, 0.6147, 0.7548], ["Si", 0.7968, 0.813, 0.7521], ["O", 0.0385, 0.129, 0.5383], ["Al", 0.9278, 0.0906, 0.8282], ["O", 0.5921, 0.4139, 0.7827], ["Al", 0.7655, 0.3765, 0.2829], ["O", 0.6745, 0.5665, 0.8699], ["Al", 0.6464, 0.0835, 0.4421], ["N", 0.2839, 0.7878, 0.8726], ["Al", 0.577, 0.6446, 0.8441], ["Si", 0.6987, 0.4513, 0.8393], ["N", 0.3605, 0.2637, 0.4364], ["N", 0.4857, 0.9951, 0.8347], ["N", 0.1237, 0.2112, 0.8072], ["N", 0.9359, 0.7788, 0.7575], ["O", 0.7733, 0.9468, 0.5049], ["N", 0.3056, 0.6413, 0.5102], ["Si", 0.9176, 0.8015, 0.4517], ["N", 0.0876, 0.2972, 0.4488], ["O", 0.6482, 0.6826, 0.7777], ["N", 0.2767, 0.4229, 0.7306], ["N", 0.1145, 0.8123, 0.2282], ["Al", 0.7136, 0.7931, 0.6282], ["O", 0.1944, 0.1206, 0.2667], ["Al", 0.2302, 0.9749, 0.2721], ["N", 0.9785, 0.4551, 0.2675], ["O", 0.3129, 0.2474, 0.8871], ["Si", 0.4294, 0.8165, 0.836], ["N", 0.8819, 0.3912, 0.4746], ["O", 0.2328, 0.7113, 0.3856], ["O", 0.7139, 0.4413, 0.3386], ["N", 0.5719, 0.6529, 0.4913], ["O", 0.2171, 0.2728, 0.3576], ["O", 0.3732, 0.0512, 0.9163], ["Si", 0.5679, 0.877, 0.363], ["N", 0.4116, 0.4999, 0.8221], ["O", 0.549, 0.5236, 0.6891], ["Al", 0.4549, 0.2278, 0.9034], ["N", 0.3263, 0.0743, 0.6318], ["N", 0.3063, 0.6834, 0.6789], ["O", 0.7393, 0.7072, 0.3166], ["Si", 0.4388, 0.8195, 0.6412], ["N", 0.866, 0.5069, 0.8133], ["Al", 0.8206, 0.8669, 0.3492], ["Si", 0.9564, 0.289, 0.6953], ["N", 0.9734, 0.2263, 0.3119], ["O", 0.1144, 0.4702, 0.8348], ["Si", 0.6531, 0.3439, 0.7401], ["N", 0.5677, 0.1564, 0.5955], ["O", 0.9936, 0.9706, 0.3334], ["N", 0.5908, 0.2185, 0.4272], ["Si", 0.41, 0.2875, 0.5026], ["Si", 0.3211, 0.9572, 0.8635], ["O", 0.8623, 0.9001, 0.593], ["N", 0.9807, 0.6881, 0.4378], ["Si", 0.7779, 0.5902, 0.3083], ["N", 0.5184, 0.2229, 0.6981], ["Al", 0.038, 0.6353, 0.382], ["Si", 0.4949, 0.4989, 0.6301], ["N", 0.6032, 0.4061, 0.5078], ["N", 0.7944, 0.8176, 0.4202], ["Al", 0.1567, 0.221, 0.7344], ["Si", 0.7318, 0.1963, 0.5719], ["O", 0.8038, 0.102, 0.585], ["N", 0.3441, 0.1078, 0.523], ["N", 0.6829, 0.17, 0.5074], ["O", 0.4858, 0.7139, 0.3492], ["N", 0.0788, 0.625, 0.754], ["O", 0.7902, 0.4882, 0.7153], ["N", 0.5868, 0.8971, 0.431], ["O", 0.4755, 0.3522, 0.6076], ["N", 0.2045, 0.9959, 0.8326], ["Al", 0.1259, 0.9175, 0.7681], ["Si", 0.2478, 0.3237, 0.4167], ["Si", 0.6762, 0.8261, 0.4618], ["Si", 0.9466, 0.415, 0.5421], ["O", 0.344, 0.4916, 0.6265], ["O", 0.761, 0.8192, 0.6922], ["Si", 0.3059, 0.8869, 0.3739], ["O", 0.9608, 0.6566, 0.3246], ["N", 0.318, 0.9963, 0.4233], ["N", 0.6213, 0.2861, 0.8677], ["O", 0.3648, 0.7406, 0.7789], ["O", 0.4091, 0.0479, 0.2549], ["Si", 0.1717, 0.127, 0.8565], ["O", 0.0048, 0.4459, 0.3765], ["Al", 0.6354, 0.1202, 0.7026], ["Al", 0.0868, 0.1427, 0.3192], ["Si", 0.2507, 0.5046, 0.6755], ["O", 0.0807, 0.4235, 0.6628], ["Si", 0.3853, 0.0252, 0.5771], ["Si", 0.3871, 0.5584, 0.4913], ["O", 0.5172, 0.9562, 0.6799], ["Al", 0.2269, 0.4122, 0.8082], ["Al", 0.4863, 0.5111, 0.7541], ["O", 0.8358, 0.9534, 0.7852], ["Si", 0.3213, 0.0512, 0.6975], ["Si", 0.8745, 0.0199, 0.5554], ["Al", 0.3199, 0.6073, 0.3694], ["H", 0.9773, 0.4032, 0.234], ["H", 0.2818, 0.2049, 0.2586], ["H", 0.1842, 0.8094, 0.2021], ["H", 0.0511, 0.8312, 0.2042], ["H", 0.192, 0.6964, 0.873], ["H", 0.9706, 0.9687, 0.9077], ["H", 0.8411, 0.2263, 0.8794], ["H", 0.7375, 0.0601, 0.8841]]}, "definitions": "The barrier for holes is the channel's valence edge less the insulator's, and that for electrons is the insulator's conduction edge less the channel's. By our own rule, the glass's valence edge passes over one filled level for every 20 anions, which in oxides usually puts it 0.2 to 0.7 eV under the highest, and with nitrogen can put it further. Its conduction edge passes over up to as many empty levels that are spread over fewer than ten atoms.", "notes_on_the_results": {"caveats": ["The barriers rest on the dipoles of the film's faces, which the potential and the assumed amount of hydrogen set, and the standard errors leave that out. The potential feels no long-range field, and nothing keeps a film unpolarised. So a stack's barriers are for the film's middle, between faces whose own can differ by up to 1 eV in the stacks that count. An insulator that is grown on a sheet may meet it quite differently, and its screening of the sheet's gap isn't included."]}, "run_times": ["r²SCAN and HSE06 on the channel in our DFT code, 2 runs (3 to 12 atoms): 8 to 30 s each on 16 vCPUs (AMD EPYC, Intel Xeon).", "melt, quench and vibrations of the glass with PET-MAD, 6 runs (124 atoms): 2,562 to 3,800 s each on 4 vCPUs (AMD EPYC).", "r²SCAN relaxation of the glass in our DFT code, 6 runs (124 atoms): 82 to 322 s each on 16 vCPUs (AMD EPYC, Intel Xeon).", "levels of the glass in our DFT code, once with HSE06 and twice with dielectric-dependent PBE0, 6 runs (124 atoms): 240 to 288 s each on 16 vCPUs (AMD EPYC).", "melt and quench of the film with PET-MAD, 16 runs (150 atoms): 2,241 to 3,450 s each on 4 vCPUs (AMD EPYC).", "relaxation of the sheet on the film with PET-MAD and D3, 16 runs (186 atoms): 435 to 943 s each on 4 vCPUs (AMD EPYC).", "r²SCAN+rVV10 relaxation of the stack in our DFT code, 16 runs (186 atoms): 49 to 140 s each on 16 vCPUs (AMD EPYC, Intel Xeon)."]}